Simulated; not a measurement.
{"formula": "CsK3Zn2Sn2", "space_group": "Pm", "property": "relaxed structure and formation energy", "method": {"name": "r²SCAN", "program": "dft", "known_error": "On alloys and other crystals with few anions or none in our tests, it missed measured formation enthalpies by 0.05 eV per atom and volumes by 1.5% on average. Its competing phases and elements may have used any of our builds. Put on one zero, their energies agreed within 0.13 meV per atom in nine of ten, but about one magnetic run in fifty ended in another state."}, "notes": ["The values with spin–orbit coupling rest on a further run, with no atom moved. All the others leave it out.", "The hull is built from a list of measured and predicted phases of these elements, in the same method. Most of those were relaxed by a learned potential and then loosely by DFT, which in a few left the potential's cell as it was.", "A label such as K1 counts that element's sites, in the structure's order.", "The formation energy is relative to bcc Cs, bcc K, hcp Zn and grey Sn.", "Our list of phases has no other structure of this formula, so none was compared."], "caution": "Some of these results are doubtful; see the notes after them.", "values": {"formation_energy_eV_per_atom": -0.242, "energy_above_hull_meV_per_atom": 13, "cohesive_energy_eV_per_atom": 1.83, "band_gap_eV": 0.52, "gap_is_direct": false, "least_direct_gap_eV": 0.64, "density_g_per_cm3": 3.4, "volume_Å3_per_atom": 37.7, "magnetic_order": "none", "formation_energy_with_spin_orbit_eV_per_atom": -0.242, "band_gap_with_spin_orbit_eV": 0.52, "least_direct_gap_with_spin_orbit_eV": 0.64, "dimensions_of_bonding": 3, "is_polar": true, "nearest_neighbours_Å": {"Zn–Sn": 2.58, "K–Sn": 3.69, "K–Zn": 3.75, "Cs–K": 3.79}, "neighbours": {"Cs": "7 K (6 at 3.79 to 4.27 and 1 at 4.81 Å), 4 Zn (2 at 3.86 and 2 at 3.94 Å) and 4 Sn (1 at 3.97, 1 at 3.99 and 2 at 4.03 Å)", "K1": "4 Sn (1 at 3.70 and 3 at 3.73 Å), 3 Cs (1 at 3.79, 1 at 4.27 and 1 at 4.81 Å), 2 Zn at 3.89 Å and 4 K (2 at 4.10 and 2 at 4.17 Å) [2 more Zn at 4.59 Å]", "K2": "4 Zn (2 at 3.75 and 2 at 3.99 Å), 5 K (4 at 3.80 to 4.28 and 1 at 4.80 Å), 4 Sn (1 at 3.91, 2 at 4.05 and 1 at 4.06 Å) and 2 Cs at 4.05 Å", "K3": "4 Sn (2 at 3.69, 1 at 3.74 and 1 at 3.76 Å), 5 K (4 at 3.80 to 4.28 and 1 at 4.80 Å), 2 Zn at 3.83 Å and 2 Cs at 4.09 Å [2 more Zn at 4.57 Å]", "Zn": "2 Sn at 2.58 Å (178° apart), 2 Zn at 3.21 and 3.26 Å, 4 K at 3.75 to 3.99 Å and 2 Cs at 3.86 and 3.94 Å", "Sn1 and Sn2": "2 Zn at 2.58 Å (77 to 78° apart), 6 K at 3.69 to 4.06 Å and 2 Cs at 3.97 to 4.03 Å"}, "lowest_mixture_of_other_formulas": [{"formula": "K2ZnSn", "space_group": "Cmcm", "share_of_atoms": 0.5, "formation_energy_eV_per_atom": -0.251, "structure_is_by_analogy": true}, {"formula": "CsKZnSn", "space_group": "P2_1/m", "share_of_atoms": 0.5, "formation_energy_eV_per_atom": -0.258, "structure_is_from": "OQMD"}], "energy_above_that_mixture_meV_per_atom": 13}, "structure": {"cell": {"a": 6.631, "b": 6.468, "c": 7.378, "beta": 107.6}, "sites": [["Cs", "1a", 0, 0, 0], ["K", "1a", 0.3463, 0, 0.6751], ["K", "1b", 0.0871, 0.5, 0.345], ["K", "1b", 0.7411, 0.5, 0.6715], ["Zn", "2c", 0.5523, 0.2518, 0.177], ["Sn", "1a", 0.7634, 0, 0.4371], ["Sn", "1b", 0.327, 0.5, 0.9213]], "relaxed_in": "r²SCAN", "before_relaxation": {"source": "a calculated one from the Open Quantum Materials Database", "space_group": "Pm", "cell": {"a": 6.855, "b": 6.585, "c": 7.153, "beta": 107.38}, "sites": [["Cs", "1a", 0, 0, 0], ["K", "1a", 0.3406, 0, 0.6612], ["K", "1b", 0.0473, 0.5, 0.3533], ["K", "1b", 0.6997, 0.5, 0.6794], ["Zn", "2c", 0.5325, 0.2505, 0.1708], ["Sn", "1a", 0.7578, 0, 0.4344], ["Sn", "1b", 0.2878, 0.5, 0.9205]]}}, "notes_on_the_results": {"notes": ["DFT reaches this structure both by itself and after a learned potential has taken the relaxation's first steps. No distortion of lower symmetry was looked for, except any that an order of spins or orbitals brings, so the crystal may be unstable against one.", "With a gap as narrow as this crystal's, r²SCAN can put the wrong valley lowest, as it does in Ge.", "No moments survive from a start with parallel spins.", "The band gap is indirect, from a point near k = (0.27, 0, −0.53) to Γ. The least direct gap lies at Γ. Here k is in the reciprocal axes of the conventional cell.", "At its size, the gap in r²SCAN is typically 20 to 40% too narrow, by our tests, and can be under half the real one."]}, "run_times": {"relaxation_and_ground_state": ["The learned potential PET-MAD, first guess at the structure, which DFT may not use (8 atoms): 13 s on 4 vCPUs (AMD EPYC).", "r²SCAN single point, 5 runs (8 atoms): from 7 s (40 k-points) to 33 s (192 k-points) on 4 vCPUs, summing to 1.9 min.", "r²SCAN relaxation, 2 runs (8 atoms): 12 s (60 k-points, 6 steps) and 23 s (150 k-points, 5 steps) on 16 vCPUs (Intel Xeon).", "r²SCAN relaxation (8 atoms, 36 k-points, 4 steps): 18 s on 4 vCPUs (Intel Xeon).", "r²SCAN single point with band energies (8 atoms, 80 k-points, bands at 153 k-points): 16 s on 16 vCPUs (Intel Xeon).", "r²SCAN single point with band energies (8 atoms, 80 k-points, bands at 15 k-points): 10 s on 4 vCPUs (AMD EPYC).", "r²SCAN+SOC single point with band energies (8 atoms, 40 k-points, bands at 14 k-points): 26 s on 16 vCPUs (Intel Xeon).", "Together these used 31 vCPU-minutes."]}}